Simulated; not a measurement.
{"series": "The ions of M(NH2)2(NMe2)2, in the gas", "what_changes": "the central atom, M", "about": "These values are gathered from the members' own records, and the series may have further members that aren't given here. A pair of members is compared in the methods that have both. The methods disagree on it if two put it in opposite orders, each by more than any stated margin, and it's otherwise too close to tell if one is within that margin. Signs are counted likewise. A percentage is null where the mean size is within the margin. Agreement between methods doesn't show that they're right.", "quantities": [{"quantity": "the vertical ionisation energy, in eV", "methods_and_checks": ["Single points in PySCF, in a triple-zeta basis with diffuse functions (quadruple zeta for CCSD(T)), on ωB97X-D3(BJ) structures, with a shared spin–orbit shift and, unless the value is vertical, zero-point energy. A member may never have been made. The check that follows covers only the members that are marked as within it. On 24 measured vertical ionisation energies of transition metals' compounds (d⁰ and d¹⁰ halides and oxides, metallocenes and two carbonyls), ωB97M-V is off by a mean of 0.22 eV (2.3%), which passes the limit of 5% that was set beforehand, as do its trends."], "members": [{"member": "Ti(NH2)2(NMe2)2", "ωB97M-V": 7.81, "PBE0-D3(BJ)": 7.53, "r²SCAN-D4": 7.29, "B2GP-PLYP-D3(BJ)": 7.77}, {"member": "Zr(NH2)2(NMe2)2", "ωB97M-V": 7.81, "PBE0-D3(BJ)": 7.45, "r²SCAN-D4": 7.17, "B2GP-PLYP-D3(BJ)": 7.79}, {"member": "Hf(NH2)2(NMe2)2", "ωB97M-V": 7.83, "PBE0-D3(BJ)": 7.47, "r²SCAN-D4": 7.19, "B2GP-PLYP-D3(BJ)": 7.82}], "agreement": {"margin": 0.05, "all methods": {"on_each_member's_sign": {"agree": 3, "disagree": 0}, "on_each_pair's_order": {"agree": 0, "disagree": 0, "too_close_to_tell": 3}}, "PBE0-D3(BJ) against ωB97M-V": {"on_each_member's_sign": {"agree": 3, "disagree": 0}, "on_each_pair's_order": {"agree": 0, "disagree": 0, "too_close_to_tell": 3}, "mean_difference": -0.333, "mean_absolute_difference_as_percent_of_the_mean_size": 4.3, "mean_absolute_difference_in_changes_between_members_as_percent_of_their_mean_size": null}, "r²SCAN-D4 against ωB97M-V": {"on_each_member's_sign": {"agree": 3, "disagree": 0}, "on_each_pair's_order": {"agree": 0, "disagree": 0, "too_close_to_tell": 3}, "mean_difference": -0.6, "mean_absolute_difference_as_percent_of_the_mean_size": 7.7, "mean_absolute_difference_in_changes_between_members_as_percent_of_their_mean_size": null}, "B2GP-PLYP-D3(BJ) against ωB97M-V": {"on_each_member's_sign": {"agree": 3, "disagree": 0}, "on_each_pair's_order": {"agree": 0, "disagree": 0, "too_close_to_tell": 3}, "mean_difference": -0.0233, "mean_absolute_difference_as_percent_of_the_mean_size": 0.3, "mean_absolute_difference_in_changes_between_members_as_percent_of_their_mean_size": null}}}, {"quantity": "the adiabatic ionisation energy, in eV", "methods_and_checks": ["Single points in PySCF, in a triple-zeta basis with diffuse functions (quadruple zeta for CCSD(T)), on ωB97X-D3(BJ) structures, with a shared spin–orbit shift and, unless the value is vertical, zero-point energy. A member may never have been made. Each ion has the lowest form that any start reached. Other isomers weren't searched for, and may lie lower. The check that follows covers only the members that are marked as within it. On 23 measured adiabatic ionisation energies of transition metals' compounds (small oxides, carbonyls, Cp compounds and three monofluorides), ωB97M-V is off by a mean of 0.22 eV (2.9%), which passes the limit of 5% that was set beforehand, as do its trends."], "members": [{"member": "Ti(NH2)2(NMe2)2", "ωB97M-V": 6.99, "PBE0-D3(BJ)": 6.79, "r²SCAN-D4": 6.68, "B2GP-PLYP-D3(BJ)": 6.94}, {"member": "Zr(NH2)2(NMe2)2", "ωB97M-V": 6.97, "PBE0-D3(BJ)": 6.74, "r²SCAN-D4": 6.63, "B2GP-PLYP-D3(BJ)": 6.93}, {"member": "Hf(NH2)2(NMe2)2", "ωB97M-V": 7.09, "PBE0-D3(BJ)": 6.85, "r²SCAN-D4": 6.72, "B2GP-PLYP-D3(BJ)": 7.05}], "agreement": {"margin": 0.05, "all methods": {"on_each_member's_sign": {"agree": 3, "disagree": 0}, "on_each_pair's_order": {"agree": 1, "disagree": 0, "too_close_to_tell": 2}}, "PBE0-D3(BJ) against ωB97M-V": {"on_each_member's_sign": {"agree": 3, "disagree": 0}, "on_each_pair's_order": {"agree": 2, "disagree": 0, "too_close_to_tell": 1}, "mean_difference": -0.223, "mean_absolute_difference_as_percent_of_the_mean_size": 3.2, "mean_absolute_difference_in_changes_between_members_as_percent_of_their_mean_size": 33.3}, "r²SCAN-D4 against ωB97M-V": {"on_each_member's_sign": {"agree": 3, "disagree": 0}, "on_each_pair's_order": {"agree": 1, "disagree": 0, "too_close_to_tell": 2}, "mean_difference": -0.34, "mean_absolute_difference_as_percent_of_the_mean_size": 4.8, "mean_absolute_difference_in_changes_between_members_as_percent_of_their_mean_size": 50.0}, "B2GP-PLYP-D3(BJ) against ωB97M-V": {"on_each_member's_sign": {"agree": 3, "disagree": 0}, "on_each_pair's_order": {"agree": 2, "disagree": 0, "too_close_to_tell": 1}, "mean_difference": -0.0433, "mean_absolute_difference_as_percent_of_the_mean_size": 0.6, "mean_absolute_difference_in_changes_between_members_as_percent_of_their_mean_size": 8.3}}}, {"quantity": "the adiabatic electron affinity, in eV", "methods_and_checks": ["Single points in PySCF, in a triple-zeta basis with diffuse functions (quadruple zeta for CCSD(T)), on ωB97X-D3(BJ) structures, with a shared spin–orbit shift and, unless the value is vertical, zero-point energy. A member may never have been made. Each ion has the lowest form that any start reached. Other isomers weren't searched for, and may lie lower. The check that follows covers only the members that are marked as within it. On 36 measured adiabatic electron affinities of transition metals' compounds (mostly oxides and carbonyls, with only two halides), ωB97M-V is off by a mean of 0.20 eV (9.8%), which passes the limit of 12% that was set beforehand, as do its trends."], "members": [{"member": "Ti(NH2)2(NMe2)2", "ωB97M-V": 0.43, "PBE0-D3(BJ)": 0.25, "r²SCAN-D4": 0.0, "B2GP-PLYP-D3(BJ)": 0.09}, {"member": "Zr(NH2)2(NMe2)2", "note": "In ωB97M-V the anion lies above the neutral and a free electron, so it's at best metastable. Zr(NH2)2(NMe2)2⁻ holds its electron so weakly that more diffuse functions might bind it markedly more.", "ωB97M-V": -0.51, "PBE0-D3(BJ)": -0.45, "r²SCAN-D4": -0.39, "B2GP-PLYP-D3(BJ)": -0.58}, {"member": "Hf(NH2)2(NMe2)2", "note": "No form of Hf(NH2)2(NMe2)2⁻ was found that holds its electron and lies less than 1 eV above Hf(NH2)2(NMe2)2, in ωB97X-D3(BJ) and without zero-point energy."}], "agreement": {"margin": 0.05, "all methods": {"on_each_member's_sign": {"agree": 1, "disagree": 0, "too_close_to_tell": 1}, "on_each_pair's_order": {"agree": 1, "disagree": 0}}, "PBE0-D3(BJ) against ωB97M-V": {"on_each_member's_sign": {"agree": 2, "disagree": 0}, "on_each_pair's_order": {"agree": 1, "disagree": 0}, "mean_difference": -0.06, "mean_absolute_difference_as_percent_of_the_mean_size": 25.5, "mean_absolute_difference_in_changes_between_members_as_percent_of_their_mean_size": 25.5}, "r²SCAN-D4 against ωB97M-V": {"on_each_member's_sign": {"agree": 1, "disagree": 0, "too_close_to_tell": 1}, "on_each_pair's_order": {"agree": 1, "disagree": 0}, "mean_difference": -0.155, "mean_absolute_difference_as_percent_of_the_mean_size": 58.5, "mean_absolute_difference_in_changes_between_members_as_percent_of_their_mean_size": 58.5}, "B2GP-PLYP-D3(BJ) against ωB97M-V": {"on_each_member's_sign": {"agree": 2, "disagree": 0}, "on_each_pair's_order": {"agree": 1, "disagree": 0}, "mean_difference": -0.205, "mean_absolute_difference_as_percent_of_the_mean_size": 43.6, "mean_absolute_difference_in_changes_between_members_as_percent_of_their_mean_size": 28.7}}}, {"quantity": "the peak of the total cross section for ionisation by electrons, in Å²", "methods_and_checks": ["The binary-encounter-Bethe (BEB) model, on PySCF's Hartree–Fock orbitals with its threshold moved to DFT's ionisation energy, or on G₀W₀'s levels from ωB97X-D3(BJ). Both have core potentials beyond Ne. On 1 measured peak cross section of a transition metal's compound, BEB on Hartree–Fock's levels is off by 0.30 Å² (2.0%), but that is too few to judge."], "members": [{"member": "Ti(NH2)2(NMe2)2", "BEB on Hartree–Fock's levels": 24.3, "BEB on G₀W₀'s levels": 28.2}, {"member": "Zr(NH2)2(NMe2)2", "BEB on Hartree–Fock's levels": 25.1, "BEB on G₀W₀'s levels": 29.1}, {"member": "Hf(NH2)2(NMe2)2", "BEB on Hartree–Fock's levels": 25.0, "BEB on G₀W₀'s levels": 28.8}], "agreement": {"BEB on G₀W₀'s levels against BEB on Hartree–Fock's levels": {"on_each_member's_sign": {"agree": 3, "disagree": 0}, "on_each_pair's_order": {"agree": 3, "disagree": 0}, "mean_difference": 3.9, "mean_absolute_difference_as_percent_of_the_mean_size": 15.7, "mean_absolute_difference_in_changes_between_members_as_percent_of_their_mean_size": 25.0}}}, {"quantity": "the mean static electronic polarisability, in Å³", "methods_and_checks": ["ωB97M-V without its VV10 term, in PySCF, with all electrons in x2c-TZVPPall and diffuse functions. The polarisability is the electronic part alone, from the dipole in small static fields. The check that follows covers only the members that are marked as within it. On 16 measured polarisabilities (of hydrides, halides, three metallocenes and OsO4), ωB97M-V is off by a mean of 0.31 Å³ (3.6%), which passes the limit of 6% that was set beforehand, as do its trends."], "members": [{"member": "Ti(NH2)2(NMe2)2", "ωB97M-V": 19.6}, {"member": "Zr(NH2)2(NMe2)2", "ωB97M-V": 20.1}, {"member": "Hf(NH2)2(NMe2)2", "ωB97M-V": 19.6}]}]}